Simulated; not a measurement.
{"formula": "K3Tl4InBr8", "space_group": "R-3m", "property": "spin–orbit splittings at the band edges", "method": {"name": "r²SCAN with spin–orbit coupling", "program": "dft", "known_error": "In our tests on 11 semiconductors with no atom heavier than tellurium, r²SCAN's split-off energies were typically 5% under the measured ones (in Carrier and Wei, arXiv:cond-mat/0403409), while its gaps are usually too narrow, and its spin splittings have had only one test against measurement (Sakano et al., arXiv:1205.3005)."}, "notes": ["The bands, and so the gap, were made self-consistent with spin–orbit coupling, with no atom moved.", "The crystal has an inversion, which with time reversal keeps every level twofold, so no band's spins are split.", "The remaining notes are on the crystal's structure and ground state.", "Without spin–orbit coupling, the gap in r²SCAN+rVV10 of a halide of Tl or Pb is typically about 10% too narrow.", "With spin–orbit coupling a gap in r²SCAN+rVV10 is usually too narrow, so it needn't be nearer the real one than the gap without."], "structure": {"cell": {"a": 9.278, "c": 22.906}, "sites": [["K", "9d", 0.5, 0, 0.5], ["Tl", "3a", 0, 0, 0], ["Tl", "9e", 0.5, 0, 0], ["In", "3b", 0, 0, 0.5], ["Br", "6c", 0, 0, 0.2478], ["Br", "18h", 0.1655, 0.8345, 0.0853]], "relaxed_in": "r²SCAN+rVV10", "starting_structure": "a calculated one from the Alexandria database"}, "values": {"r²SCAN_gap_without_the_coupling_eV": 2.31, "r²SCAN_gap_with_the_coupling_eV": 1.99, "valence_top_at": "Γ", "conduction_bottom_at": "Γ", "valence_spin_splitting_meV": 0, "valence_spin_splitting_coefficient_α_eV_Å": 0, "conduction_spin_splitting_meV": 0, "conduction_spin_splitting_coefficient_α_eV_Å": 0}, "ground_state": {"method": "r²SCAN+rVV10", "program": "dft", "energy_above_hull_meV_per_atom": 28, "magnetic_order": "none"}, "notes_on_the_results": {"notes": ["Without the coupling, the conduction edge at Γ has three levels within 32 meV. With it, the second pair of levels there lies 255 meV higher than the first, and the third 268 meV higher. The closest fit to one threefold level has a split-off energy of 260 meV. That doesn't count as a value, since without the coupling another level lies 480 meV higher, and the coupling here may be strong enough to mingle the two.", "Without the coupling, the valence edge isn't a threefold level that lies clear of the other bands, so it gets no split-off energy."]}, "run_times": {"this_property": ["r²SCAN single point, 2 runs (16 atoms): 13 s (16 k-points) and 26 s (4×4×4 k-mesh) on 4 vCPUs (Intel Xeon).", "r²SCAN single point with band energies (16 atoms, 16 k-points, bands at 30 k-points): 6 s on 16 vCPUs (AMD EPYC).", "r²SCAN single point with band energies (16 atoms, 16 k-points, bands at 3 k-points): 14 s on 4 vCPUs (Intel Xeon).", "r²SCAN+SOC single point with band energies (16 atoms, 16 k-points, with a search for the band edges over many further k-points): 10 s on 16 vCPUs (AMD EPYC).", "Together these used 7.8 vCPU-minutes."]}}